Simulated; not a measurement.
{"formula": "La3YO6", "space_group": "R-3", "property": "point defect", "of": {"defect": "interstitial H"}, "method": {"name": "DD-RSH-CAM supercell at one k-point, with the atoms held where r²SCAN left them after a search in PBEsol, and corrected for its size", "program": "VASP 6.6.1, with our DFT code for the band gap and the permittivities, and pydefect 0.10.1 for the correction", "known_error": "Hydrogen's levels were 0.13 eV from measured ones on average in eight semiconductors, though in wide gaps it came out deep where a shallow state is also seen."}, "notes": ["Charges from +1 to −1 were calculated, in a supercell of 60 atoms whose images lie 10.1 Å apart. There, at one mean-value k-point, away from Γ, VASP relaxed twelve defect structures with PBEsol, and then, with r²SCAN, the best at each charge that the defect held. A relaxation stops, often at its first step in the second functional, once it is predicted to gain under 4 meV more in the first or 8 meV in the second, and that gain is counted. One that runs out of steps may have up to 50 meV left. The size correction (after Kumagai and Oba) uses a static permittivity of 14.9 to 16.6 by axis.", "VASP then ran DD-RSH-CAM on four of the defect's structures and on the perfect cell, with the atoms held. Those are the states that were stable in r²SCAN or might become so, and the hybrid hasn't tested any other charge. The valence-band top is the perfect cell's highest level, moved by r²SCAN's step from its k-point to the true top, and the gap of 6.7 eV is DD-RSH-CAM's by our DFT code. DD-RSH-CAM's share of exact exchange falls from 100% at short range to 25% at long range, which is the inverse of the crystal's electronic permittivity, and is half way between at 0.4 Å.", "Only its likeliest places were calculated, so a lower one may have been missed. Only the nearest neighbours are listed, so longer bonds may be left out.", "In our tests on nine oxides of Zn, Cd or main-group metals, DD-RSH-CAM's gap was always wider than the measured one, by 0.7 eV on average. So this gap may be too wide, and levels may lie nearer one edge or both than is given.", "The remaining notes are on the crystal's structure and ground state.", "The gap in r²SCAN is typically 20 to 30% too narrow, by our tests."], "caution": "Some of these results are doubtful; see the notes after them.", "values": {"host_band_gap_eV": 6.7, "stable_charges": [1, -1], "transition_levels": [{"charges": "+1/-1", "above_valence_band_eV": 4.41, "below_conduction_band_eV": 2.29}]}, "structure": {"cell": {"a": 10.145, "c": 11.787}, "sites": [["La", "18f", 0.0384, 0.2661, 0.2089], ["Y", "3a", 0, 0, 0], ["Y", "3b", 0, 0, 0.5], ["O", "18f", 0.0274, 0.1845, 0.8776], ["O", "18f", 0.0303, 0.2121, 0.4056]], "relaxed_in": "r²SCAN", "starting_structure": "a calculated one from the Alexandria database"}, "ground_state": {"method": "r²SCAN", "program": "our DFT code", "energy_above_hull_meV_per_atom": 4, "magnetic_order": "none"}, "notes_on_the_results": {"notes": ["As the Fermi level rises through the gap, the defect's charge goes from +1 to −1. (+1/−1) lies 4.41 eV above the valence-band top and 2.29 eV below the conduction-band bottom. It takes more than one electron at once (negative U), and there the charge 0 lies 1.42 eV higher.", "Counting from the valence-band top, the study from r²SCAN's energies, in HSE06's gap of 5.4 eV, has (+1/−1) at 3.27 eV. That puts (+1/−1) 2.11 eV below HSE06's conduction-band bottom.", "At a charge of +1, it has 1 O at 0.97 Å. At a charge of −1, it has 1 Y at 2.30 Å, 3 La at 2.55 Å and 6 O at 2.61 to 2.76 Å.", "Much of the conduction-band bottom lies on La, whose 4f levels r²SCAN misplaces, so the defect's levels are less sure than usual.", "The remaining notes are on the crystal's structure and ground state.", "Learned potentials relaxed some other structures of this formula and put them higher, and DFT didn't calculate them, so one may still be lower."]}, "run_times": {"this_property": ["Our DFT code, r²SCAN DFPT permittivity and Born charges with their ground state (20 atoms, 32 k-points, further k-points of its own for the field's response): 14 s on 16 vCPUs (AMD EPYC).", "Our DFT code, RPA@r²SCAN dielectric matrix at one q-point with its ground state (20 atoms, 4 k-points, 1,461 empty bands, 150 eV screening cutoff): 40 s on 16 vCPUs (Intel Xeon).", "Our DFT code, DD-RSH-CAM single point (20 atoms, 3×3×3 k-mesh): 41 s on 16 vCPUs (AMD EPYC).", "Our DFT code, DD-RSH-CAM's screened stand-in single point with band energies (20 atoms, 3×3×3 k-mesh, bands at 1 k-point): 72 s on 16 vCPUs (AMD EPYC).", "Our DFT code, r²SCAN single point (20 atoms, 32 k-points): 11 s on 4 vCPUs (Intel Xeon 6975P-C).", "Our DFT code, HSE06 single point with band energies (20 atoms, 3×3×3 k-mesh, bands at 1 k-point): 72 s on 16 vCPUs (AMD EPYC).", "Our DFT code, r²SCAN single point with band energies (20 atoms, 54 k-points, bands at 4 k-points): 6 s on 16 vCPUs (AMD EPYC).", "Our DFT code, r²SCAN DFPT Γ-point phonons, permittivity and Born charges with their ground state (20 atoms, 32 k-points, further k-points of its own for the field's response): 32 s on 16 vCPUs (AMD EPYC).", "pydefect, finite-size charge corrections, 22 runs: 2 to 4 s each on 4 vCPUs (AMD EPYC), summing to 49 s.", "Its runs, timed or not, include those on the perfect crystal, and the semilocal search for the defect's structures."]}}